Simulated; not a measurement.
{"formula": "SbTeCl", "space_group": "P6_3mc", "property": "relaxed structure and formation energy", "method": {"name": "r²SCAN+rVV10", "program": "dft", "known_error": "On layered crystals in our tests, it missed measured formation enthalpies by 0.08 eV per atom and volumes by 1.9% on average. Its competing phases and elements may have used any of our builds. Put on one zero, their energies agreed within 0.13 meV per atom in nine of ten, but about one magnetic run in fifty ended in another state."}, "notes": ["A learned potential took the relaxation's first steps, and DFT finished it. No distortion of lower symmetry was looked for, except any that an order of spins or orbitals brings, so the crystal may be unstable against one.", "The values with spin–orbit coupling rest on a further run, with no atom moved. All the others leave it out.", "The hull is built from a list of measured and predicted phases of these elements, in the same method. Most of those were relaxed by a learned potential and then loosely by DFT, which in a few left the potential's cell as it was.", "The formation energy is relative to rhombohedral Sb, trigonal Te and Cl₂ molecules.", "The gap in r²SCAN+rVV10 is typically 20 to 30% too narrow, by our tests.", "With spin–orbit coupling a gap in r²SCAN+rVV10 is usually too narrow, so it needn't be nearer the real one than the gap without."], "values": {"formation_energy_eV_per_atom": -0.555, "energy_above_hull_meV_per_atom": 4, "cohesive_energy_eV_per_atom": 2.76, "band_gap_eV": 1.15, "gap_is_direct": true, "least_direct_gap_eV": 1.15, "density_g_per_cm3": 5.05, "volume_Å3_per_atom": 31.2, "magnetic_order": "none", "formation_energy_with_spin_orbit_eV_per_atom": -0.546, "band_gap_with_spin_orbit_eV": 0.91, "least_direct_gap_with_spin_orbit_eV": 0.95, "dimensions_of_bonding": 2, "is_polar": true, "nearest_neighbours_Å": {"Sb–Cl": 2.93, "Sb–Te": 2.95}, "neighbours": {"Sb": "3 Cl at 2.93 Å and 3 Te at 2.95 Å", "Te": "3 Sb at 2.95 Å", "Cl": "3 Sb at 2.93 Å"}, "lowest_mixture_of_other_formulas": [{"formula": "Sb2Te3", "space_group": "R-3m", "share_of_atoms": 0.556, "formation_energy_eV_per_atom": -0.128, "structure_is_from": "the Materials Project"}, {"formula": "SbCl3", "space_group": "Pnma", "share_of_atoms": 0.444, "formation_energy_eV_per_atom": -1.099, "structure_is_from": "the Materials Project"}], "energy_above_that_mixture_meV_per_atom": 4}, "structure": {"cell": {"a": 4.148, "c": 12.564}, "sites": [["Sb", "2b", "1/3", "2/3", 0], ["Te", "2b", "1/3", "2/3", 0.3634], ["Cl", "2a", 0, 0, 0.1337]], "relaxed_in": "r²SCAN+rVV10", "before_relaxation": {"source": "a calculated one from the Alexandria database", "space_group": "P6_3mc", "cell": {"a": 4.194, "c": 13.653}, "sites": [["Sb", "2b", "1/3", "2/3", 0], ["Te", "2b", "1/3", "2/3", 0.3727], ["Cl", "2a", 0, 0, 0.1202]]}}, "notes_on_the_results": {"notes": ["Through its 3 Te and 3 Cl, Sb shares edges with 6 Sb.", "The strongest bonds, judged by their lengths, form layers, and the shortest contact between those is Te–Cl at 3.75 Å.", "Another structure of this formula, one from OQMD in space group P3m1, lies 1 meV per atom above the crystal, which counts as a tie, and has nearly the same volume.", "The relaxed crystal is itself among the listed phases, one built by analogy with a form of BiTeCl.", "No moments survive from a start with parallel spins.", "The band gap is direct, at Γ."]}, "run_times": {"relaxation_and_ground_state": ["The learned potential PET-MAD, first guess at the structure, which DFT may not use (6 atoms): 9 s on 4 vCPUs (AMD EPYC).", "r²SCAN+rVV10 single point, 2 runs (6 atoms): 9 s (50 k-points) and 12 s (72 k-points, spin-polarised) on 4 vCPUs (Intel Xeon).", "r²SCAN+rVV10 relaxation, 2 runs (6 atoms): 21 s (72 k-points, 7 steps) and 39 s (243 k-points, 6 steps) on 4 vCPUs (Intel Xeon).", "r²SCAN+rVV10 single point with band energies, 2 runs (6 atoms, 72 k-points): 6 s (bands at 3 k-points) and 19 s (bands at 48 k-points) on 4 vCPUs (Intel Xeon).", "r²SCAN+rVV10+SOC single point with band energies (6 atoms, 50 k-points, bands at 8 k-points): 20 s on 4 vCPUs (Intel Xeon).", "r²SCAN+rVV10+SOC single point with band energies (6 atoms, 50 k-points, with a search for the band edges over many further k-points): 6 s on 16 vCPUs (AMD EPYC).", "Together these used 11 vCPU-minutes."]}}